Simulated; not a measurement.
{"formula": "BaEr2CuO5", "space_group": "Pnma", "property": "electric field gradients and quadrupole couplings", "method": {"name": "r²SCAN+U (U = 3 eV on Cu)", "program": "our DFT code", "known_error": "In our tests on 74 crystals, none a known magnet or with a U, 83 quadrupole couplings lay typically 10% from the measured ones, but small ones can be far off, and in four salts with nearly degenerate d orbitals Fe's Mössbauer splittings were mostly 1.6 to 3 times too large."}, "notes": ["The gradients are for atoms at rest. Vzz is the tensor's principal value of largest size. A coupling is the size of eQVzz/h, for the isotope's tabulated quadrupole moment Q (Stone, IAEA, INDC(NDS)-0833, 2021). A site's number counts its element's sites in the structure's order.", "The gradients are those of the magnetic state, whose order, uneven filling of the orbitals or slight distortion can give a site a gradient or an asymmetry that the structure's symmetry forbids. Where it makes a site's atoms differ, the largest is given. An NQR line leaves out the hyperfine field of that order, which would split it.", "Any hyperfine field from the 4f moments of Er is left out.", "The remaining notes are on the crystal's structure and ground state.", "Er is calculated as trivalent, with its 4f electrons held in the core, so their moment and levels are left out. Its PAW file is pslibrary's, regenerated with an added f projector that was set by agreement with VASP.", "In our tests on ten oxides and oxychlorides of divalent Cu, the gap in r²SCAN with a U missed measured ones by 0.4 eV on average, and was from 1.0 too narrow to 0.4 too wide.", "r²SCAN+U can choose the wrong magnetic order, or give one to a crystal that really has none."], "caution": "The crystal's structure or ground state is in some doubt; see the notes after the results.", "structure": {"cell": {"a": 12.066, "b": 5.619, "c": 7.076}, "sites": [["Ba", "4c", 0.0956, 0.25, 0.0702], ["Er", "4c", 0.2119, 0.25, 0.6164], ["Er", "4c", 0.426, 0.25, 0.8975], ["Cu", "4c", 0.3399, 0.25, 0.2861], ["O", "4c", 0.3991, 0.25, 0.584], ["O", "8d", 0.0677, -0.0052, 0.6629], ["O", "8d", 0.2275, 0.0031, 0.358]], "relaxed_in": "r²SCAN+U (U = 3 eV on Cu)", "starting_structure": "a measured one from the Crystallography Open Database"}, "values": {"sites": {"Ba": {"Vzz_1e21_V_per_m2": 11.4, "asymmetry": 0.1, "isotope": "137Ba", "quadrupole_coupling_size_MHz": 65.2, "highest_NQR_line_MHz": 32.7}, "Er1": {"Vzz_1e21_V_per_m2": null}, "Er2": {"Vzz_1e21_V_per_m2": null}, "Cu": {"Vzz_1e21_V_per_m2": -13.5, "asymmetry": 0.02, "Vzz_axis": "at 82° to its shortest bond (to O)", "isotope": "63Cu", "quadrupole_coupling_size_MHz": 71.7, "highest_NQR_line_MHz": 35.9}, "O1": {"Vzz_1e21_V_per_m2": 2.01, "asymmetry": 0.2, "isotope": "17O", "quadrupole_coupling_size_MHz": 1.24, "highest_NQR_line_MHz": 0.37}, "O2": {"Vzz_1e21_V_per_m2": 4.81, "asymmetry": 0.33, "isotope": "17O", "quadrupole_coupling_size_MHz": 2.98, "highest_NQR_line_MHz": 0.875}, "O3": {"Vzz_1e21_V_per_m2": 4.77, "asymmetry": 0.25, "isotope": "17O", "quadrupole_coupling_size_MHz": 2.95, "highest_NQR_line_MHz": 0.874}}}, "ground_state": {"method": "r²SCAN+U", "program": "our DFT code", "energy_above_hull_meV_per_atom": 0, "magnetic_order_without_4f_moments": "antiferromagnetic"}, "notes_on_the_results": {"notes": ["In 10²¹ V/m², Vzz comes out as −8.47 (asymmetry 0.39) at Er1 and −9.76 (asymmetry 0.00) at Er2. That isn't given as a value, since the 4f electrons are frozen as a round shell, which leaves out their own gradient.", "Among the atoms of Cu, Vzz lies along 2 different directions.", "By Löwdin's projections, Cu's d orbitals hold 9.31 electrons, and dxy + dx²−y² − (dxz + dyz)/2 − dz² is −0.56, with z along the axis of Vzz. These counts move charge from anions to cations, so they compare only between sites with like neighbours, and to about 0.03 electron. A positive imbalance makes Vzz more positive, but uneven p orbitals, which aren't counted, often outweigh it.", "The remaining notes are on the crystal's structure and ground state.", "The electrons with a U may settle in several states, and this is the lowest that a search found in this cell."]}, "run_times": {"this_property": ["Our DFT code, r²SCAN+U single point with electric field gradients (72 atoms, 48 k-points, spin-polarised): 2.8 min on 16 vCPUs (AMD EPYC).", "Our DFT code, r²SCAN+U single point (72 atoms, 48 k-points, spin-polarised): 3.7 min on 16 vCPUs (AMD EPYC).", "Together these used 1.8 vCPU-hours."]}}